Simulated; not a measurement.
{"formula": "InSbO4", "space_group": "P2_1/c", "property": "spin–orbit splittings at the band edges", "method": {"name": "r²SCAN with spin–orbit coupling", "program": "dft", "known_error": "In our tests on 11 semiconductors with no atom heavier than tellurium, r²SCAN's split-off energies were typically 5% under the measured ones (in Carrier and Wei, arXiv:cond-mat/0403409), while its gaps are usually too narrow, and its spin splittings have had only one test against measurement (Sakano et al., arXiv:1205.3005)."}, "notes": ["The bands, and so the gap, were made self-consistent with spin–orbit coupling, with no atom moved.", "The crystal has an inversion, which with time reversal keeps every level twofold, so no band's spins are split.", "The remaining notes are on the crystal's structure and ground state.", "The gap of an oxide of Zn, Cd, In or tetravalent Sn in r²SCAN is often half the real one."], "values": {"r²SCAN_gap_without_the_coupling_eV": 1.68, "r²SCAN_gap_with_the_coupling_eV": 1.68, "valence_top_at": "Γ", "conduction_bottom_at": "Γ", "valence_spin_splitting_meV": 0, "valence_spin_splitting_coefficient_α_eV_Å": 0, "conduction_spin_splitting_meV": 0, "conduction_spin_splitting_coefficient_α_eV_Å": 0}, "structure": {"cell": {"a": 5.754, "b": 4.802, "c": 5.691, "beta": 111.22}, "sites": [["In", "2a", 0, 0, 0], ["Sb", "2d", 0.5, 0, 0.5], ["O", "4e", 0.1712, 0.1714, 0.3686], ["O", "4e", 0.3631, 0.7141, 0.6737]], "relaxed_in": "r²SCAN", "starting_structure": "a calculated one from the Alexandria database"}, "ground_state": {"method": "r²SCAN", "program": "dft", "energy_above_hull_meV_per_atom": 0, "magnetic_order": "none"}, "notes_on_the_results": {"notes": ["Without the coupling, neither edge is a threefold level that lies clear of the other bands, so no split-off energy is given."]}, "run_times": {"this_property": ["r²SCAN+SOC single point with band energies (12 atoms, 64 k-points, with a search for the band edges over many further k-points): 7 s on 16 vCPUs (AMD EPYC)."]}}